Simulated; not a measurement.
{"series": "Reduction of W(VI) with n × fluoride, at a net charge of −2, to W(V), with a proton for each electron", "what_changes": "the number of ligands, n", "about": "These values are gathered from the members' own records, and the series may have further members that aren't given here. A pair of members is compared in the methods that have both. The methods disagree on it if two put it in opposite orders, each by more than any stated margin, and it's otherwise too close to tell if one is within that margin. Signs are counted likewise. A percentage is null where the mean size is within the margin. Agreement between methods doesn't show that they're right.", "quantities": [{"quantity": "standard potential against the hydrogen electrode, in V, with 12 outer waters", "methods_and_checks": ["Single points in def2-TZVPD and SMD water, with any CCSD(T) in a local approximation (DLPNO) and near its basis limit, on B3LYP-D4's structures and vibrations of the lowest forms that a learned potential proposed, at 25 °C. Any CCSD(T) has ωB97M-V's outer waters. All methods share their arrangements, which scatter by about 6 kJ/mol a solute, so small differences between members may be chance. Against 76 potentials that were measured, or follow from measured constants, ωB97M-V's values with 12 outer waters were 0.20 V off on average (34% of their mean size), with a mean error of +0.12. The other methods' average misses were: PBE0-D3(BJ) 0.19, r²SCAN-D4 0.31, CCSD(T) 0.08 (on 12). Between like-charged cases that differ only in the ion or the ligand, the 104 changes were off by 35% of their measured mean size, and 96% of the 83 of 0.2 V or more had the right sign. Within one oxidation state, the 46 changes were off by 14% of their measured mean size, and 100% of the 35 of 0.2 V or more had the right sign. The check of ωB97M-V, whose marks were 0.3 V, 50% and 85%, was passed."], "members": [{"member": "n = 1", "note": "[WO₃F(OH)]²⁻ + H₂O + H⁺ + e⁻ ⇌ [WOF(OH)₄]²⁻.", "ωB97M-V": -0.41, "PBE0-D3(BJ)": -0.64, "r²SCAN-D4": -0.83}, {"member": "n = 2", "note": "[WO₂F₂(OH)₂]²⁻ + H⁺ + e⁻ ⇌ [WOF₂(OH)₃]²⁻. Its record lists a doubt.", "ωB97M-V": -0.34, "PBE0-D3(BJ)": -0.44, "r²SCAN-D4": -0.75}, {"member": "n = 3", "note": "[WO₂F₃(OH)]²⁻ + H⁺ + e⁻ ⇌ [WOF₃(OH)₂]²⁻.", "ωB97M-V": -0.6, "PBE0-D3(BJ)": -0.73, "r²SCAN-D4": -1.05}, {"member": "n = 4", "note": "[WO₂F₄]²⁻ + H⁺ + e⁻ ⇌ [WOF₄(OH)]²⁻.", "ωB97M-V": -0.28, "PBE0-D3(BJ)": -0.39, "r²SCAN-D4": -0.7}, {"member": "n = 5", "note": "[WOF₅(OH)]²⁻ + H⁺ + e⁻ ⇌ [WOF₅]²⁻ + H₂O.", "ωB97M-V": 0.37, "PBE0-D3(BJ)": 0.42, "r²SCAN-D4": -0.12}], "agreement": {"margin": 0.05, "all methods": {"on_each_member's_sign": {"agree": 4, "disagree": 1}, "on_each_pair's_order": {"agree": 9, "disagree": 0, "too_close_to_tell": 1}}, "PBE0-D3(BJ) against ωB97M-V": {"on_each_member's_sign": {"agree": 5, "disagree": 0}, "on_each_pair's_order": {"agree": 9, "disagree": 0, "too_close_to_tell": 1}, "mean_difference": -0.104, "mean_absolute_difference_as_percent_of_the_mean_size": 31.0, "mean_absolute_difference_in_changes_between_members_as_percent_of_their_mean_size": 28.5}, "r²SCAN-D4 against ωB97M-V": {"on_each_member's_sign": {"agree": 4, "disagree": 1}, "on_each_pair's_order": {"agree": 9, "disagree": 0, "too_close_to_tell": 1}, "mean_difference": -0.438, "mean_absolute_difference_as_percent_of_the_mean_size": 109.5, "mean_absolute_difference_in_changes_between_members_as_percent_of_their_mean_size": 9.2}}}, {"quantity": "standard potential against the hydrogen electrode, in V, with no outer waters", "methods_and_checks": ["Single points in def2-TZVPD and SMD water, with any CCSD(T) in a local approximation (DLPNO) and near its basis limit, on B3LYP-D4's structures and vibrations of the lowest forms that a learned potential proposed, at 25 °C. Each species' form was chosen by ωB97M-V, allowing for outer waters, and so needn't be its lowest without them, or in another method. Against 76 potentials that were measured, or follow from measured constants, ωB97M-V's values with no outer waters were 0.47 V off on average (83% of their mean size), with a mean error of +0.43. The other methods' average misses were: PBE0-D3(BJ) 0.36, r²SCAN-D4 0.27, LC-ωPBE-D3(BJ) 0.44, CCSD(T) 0.29 (on 12). Between like-charged cases that differ only in the ion or the ligand, the 104 changes were off by 29% of their measured mean size, and 99% of the 83 of 0.2 V or more had the right sign. Within one oxidation state, the 46 changes were off by 18% of their measured mean size, and 100% of the 35 of 0.2 V or more had the right sign. The check of ωB97M-V, whose marks were 0.3 V, 50% and 85%, was missed."], "members": [{"member": "n = 1", "note": "[WO₃F(OH)]²⁻ + H₂O + H⁺ + e⁻ ⇌ [WOF(OH)₄]²⁻.", "ωB97M-V": -0.6, "PBE0-D3(BJ)": -0.81, "r²SCAN-D4": -1.03, "LC-ωPBE-D3(BJ)": -0.55}, {"member": "n = 2", "note": "[WO₂F₂(OH)₂]²⁻ + H⁺ + e⁻ ⇌ [WOF₂(OH)₃]²⁻. Its record lists a doubt.", "ωB97M-V": -0.49, "PBE0-D3(BJ)": -0.61, "r²SCAN-D4": -0.91, "LC-ωPBE-D3(BJ)": -0.42}, {"member": "n = 3", "note": "[WO₂F₃(OH)]²⁻ + H⁺ + e⁻ ⇌ [WOF₃(OH)₂]²⁻.", "ωB97M-V": -0.47, "PBE0-D3(BJ)": -0.59, "r²SCAN-D4": -0.88, "LC-ωPBE-D3(BJ)": -0.4}, {"member": "n = 4", "note": "[WO₂F₄]²⁻ + H⁺ + e⁻ ⇌ [WOF₄(OH)]²⁻.", "ωB97M-V": -0.42, "PBE0-D3(BJ)": -0.54, "r²SCAN-D4": -0.84, "LC-ωPBE-D3(BJ)": -0.34}, {"member": "n = 5", "note": "[WOF₅(OH)]²⁻ + H⁺ + e⁻ ⇌ [WOF₅]²⁻ + H₂O.", "ωB97M-V": 0.43, "PBE0-D3(BJ)": 0.36, "r²SCAN-D4": -0.08, "LC-ωPBE-D3(BJ)": 0.57}], "agreement": {"margin": 0.05, "all methods": {"on_each_member's_sign": {"agree": 4, "disagree": 1}, "on_each_pair's_order": {"agree": 8, "disagree": 0, "too_close_to_tell": 2}}, "PBE0-D3(BJ) against ωB97M-V": {"on_each_member's_sign": {"agree": 5, "disagree": 0}, "on_each_pair's_order": {"agree": 8, "disagree": 0, "too_close_to_tell": 2}, "mean_difference": -0.128, "mean_absolute_difference_as_percent_of_the_mean_size": 26.6, "mean_absolute_difference_in_changes_between_members_as_percent_of_their_mean_size": 13.1}, "r²SCAN-D4 against ωB97M-V": {"on_each_member's_sign": {"agree": 4, "disagree": 1}, "on_each_pair's_order": {"agree": 8, "disagree": 0, "too_close_to_tell": 2}, "mean_difference": -0.438, "mean_absolute_difference_as_percent_of_the_mean_size": 90.9, "mean_absolute_difference_in_changes_between_members_as_percent_of_their_mean_size": 9.9}, "LC-ωPBE-D3(BJ) against ωB97M-V": {"on_each_member's_sign": {"agree": 5, "disagree": 0}, "on_each_pair's_order": {"agree": 8, "disagree": 0, "too_close_to_tell": 2}, "mean_difference": 0.082, "mean_absolute_difference_as_percent_of_the_mean_size": 17.0, "mean_absolute_difference_in_changes_between_members_as_percent_of_their_mean_size": 8.9}}}]}